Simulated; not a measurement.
{"subject": "GaAs with Cr on 1.56% of the Ga sites (3.4×10²⁰ cm⁻³)", "series": ["Dopants on 1.56% of the Ga sites of GaAs (3.4×10²⁰ cm⁻³)", "Cr on Ga in GaAs"], "host": {"name": "GaAs", "space_group": "F-43m", "conventional_vectors_ang": {"a": [5.668, 0.0, 0.0], "b": [0.0, 5.668, 0.0], "c": [0.0, 0.0, 5.668]}, "about": "Its lattice was relaxed beforehand in our DFT code, with r²SCAN.", "conduction_edge_at": "Γ", "valence_edge_at": "Γ"}, "cell": {"about": "One neutral dopant in a periodic cell with the undoped lattice, so the dopants form an ordered array, all of them substitutional, with no pairs, clusters or compensating defects. It doesn't show whether so much can be dissolved, or how much of it would be active in a real sample. In particular, one neutral dopant can't form a negative DX centre by taking another's electron.", "formula": "Ga63As64Cr", "nearest_dopants_apart_ang": 16.0, "vectors_ang": [[0.0, 11.336, 11.336], [11.336, 0.0, 11.336], [11.336, 11.336, 0.0]]}, "structure": {"method": "r²SCAN in VASP 6.6.1 (our patched build), on a k-mesh of 3×3×3, through Γ, with our own optimiser. PBEsol first relaxed 7 starts with no symmetry in a cell of 64 atoms: the dopant on its site, with its neighbours moved out or in, with a bond broken in either of two ways, and shaken. r²SCAN then relaxed the lowest few there, each with the symmetry that it nearly had, and the best once more with no symmetry and a bond stretched. That search was repeated in a cell of 32 atoms, where free electrons cost more, and its best form, if new, was tried too. The lowest, and up to five others that might be lower at this concentration, were then relaxed in this cell. A form with less symmetry is taken only if it's lower by about 0.03 eV. In r²SCAN, a dopant whose valence differs from the replaced atom's began with a moment, and unless one is given lost it, or was lower without it. A hybrid's own relaxation, which wasn't run, might trap a carrier that this leaves free.", "known_error": "The search can miss a lower form for a dopant with two or more spare electrons. ", "site": "Ga site, beside 4 As", "point_group": "-43m", "keeps_the_site's_symmetry": true, "dopant's_move_ang": 0.0, "bonds_ang": ["As 2.453", "As 2.453", "As 2.453", "As 2.453"], "moment_bohr_magnetons": 3.0, "the_replaced_atom's_bonds_ang": ["As 2.454", "As 2.454", "As 2.454", "As 2.454"], "atoms_near_the_dopant_ang": ["Cr 0.000 0.000 0.000", "As 1.416 -1.416 -1.416", "As -1.416 -1.416 1.416", "As 1.416 1.416 1.416", "As -1.416 1.416 -1.416", "Ga 2.836 2.836 0.006", "Ga -2.836 -2.836 0.006", "Ga 2.836 0.006 2.836", "Ga -0.006 -2.836 2.836", "Ga -2.836 0.006 -2.836", "Ga -0.006 2.836 -2.836", "Ga 0.006 2.836 2.836", "Ga -2.836 -0.006 2.836", "Ga -2.836 2.836 -0.006", "Ga 0.006 -2.836 -2.836", "Ga 2.836 -0.006 -2.836", "Ga 2.836 -2.836 -0.006"]}, "lattice_strain": {"method": "r²SCAN in VASP 6.6.1 (our patched build): the doped cell's stress, less the undoped cell's and corrected for the plane waves' cutoff and the forces left on its atoms, over the host's stiffness. This is the strain that would free the cell, to first order, averaged over the dopant's orientations. It includes the free carriers' own effect. The bands below are at the undoped lattice, and the gap's further change is the undoped host's under this strain, in r²SCAN.", "known_error": "Against measured lattices, for 17 dopants in Si, Ge, diamond, GaAs, GaSb and two oxides, the median error in the strain over the dopants' density was 0.25 Å³, or 9%, with every sign right, which passed our check. In those oxides, Nb's in SrTiO₃ was 1% too large, and Sn's in In₂O₃ 37% too small. It has no layered host.", "mean_linear_strain_percent": 0.014, "linear_strain_over_the_dopants'_density_ang3": 0.41, "gap's_further_change_eV": -0.003}, "bands": {"method": "Each method is a self-consistent run in VASP 6.6.1 (our patched build) on the structure above, with a Gaussian smearing of 0.08 eV and no spin–orbit coupling. Our own script unfolds its orbitals by projecting them on the host's Bloch states. A doped cell's band edge is where most of the weight of the host's edge state has gone, so the dopant's own states may lie in the gap beyond it. Where the dopant splits degenerate states, an edge or valley is the mean of those that fold onto one k-point of the cell. Changes are from the same cell with no dopant, and an edge's own shift is against the mean potential at the cores of the host's atoms beyond the dopant's neighbours. A share on an atom is that of the weight within all the atoms' spheres. Carriers count as free where over half of their orbital (or 35%, if that gives a whole number of them) lies on the host's few states nearest the edge, or nearly all on its nearest dozen, and the edge itself holds some. Two filled orbitals that share one such state evenly count as one. The plane waves reach 430 eV, with the PAW files As_GW, Cr_sv_GW and Ga_d_GW. The structure and its strain were calculated with Cr_pv. The array folds host states near the conduction edge onto each other, and the dopant's self-consistent potential mixes them. The scattering potential is the root-mean-square matrix element between those that first become nearly level, about 0.43 eV from the edge and 0.96 Å⁻¹ apart, times the cell's volume. Where a second band is nearly level at the same wavevector, the mean includes the element with it too, which may be zero by symmetry. In the Born approximation the rate of scattering between them goes as its square. It isn't a mobility, and says nothing of scattering between other states. It's left out where the dopant mixes them strongly with further levels. Levels are from the doped cell's valence edge, and their ranges are over the k-points that were run. The dopant's own are the states with over a quarter of their weight on it, within the energies that were looked at. For these levels, an edge that isn't well defined is taken as the undoped cell's, aligned by the potential at the cores, or, in a cell with no free carriers or partly filled band, as its lowest empty level, if that is higher.", "known_error": "Which of a dopant's carriers are bound, and its own levels, weren't checked against measurements, and one dopant in a cell can't be a mixture of charge states. Mo on 6.25% of In₂O₃'s In sites has no free electrons here in HSE06, though measured Mo-doped films have 2 to 5×10²⁰ cm⁻³. In our tests on F in ZnO and Al in Si, a cutoff of 620 eV with finer grids moved the meta-GGAs' change of gap, Fermi level and mass by at most 1%. For Al in 54 atoms of Si, a finer k-mesh moved HSE06's by 3%, 1% and under 1%. The array's shape matters. For 147 dopants in two shapes of cell, scaled to one concentration, r²SCAN's change of gap differed by a median of 0.012 eV (28% of it), and for one in ten by over 0.04 eV, or more than its own size. ", "r²SCAN, a meta-GGA": {"k_mesh": "3×3×3, through Γ", "spin": "It was started with a moment, and the array's moments are all parallel. An edge's level is the two spins' mean.", "outcome": "It gives no free carriers to the host's bands. The Fermi level lies in a partly filled band of the dopant's own making.", "moment_bohr_magnetons": {"cell": 3.0, "in_the_dopant's_sphere": 3.01, "in_its_neighbours'": -0.33}, "conduction_edge": {"shift_eV": 0.034, "weight_kept_percent": 97, "on_the_dopant_percent": 0.0, "minority_spin_over_majority_eV": 0.002}, "valence_edge": {"note": "It isn't well defined, since the dopant spreads its weight over levels that lie well apart.", "split_in_the_majority_spin_between": [{"shift_eV": -0.116, "weight_percent": 76}, {"shift_eV": 0.642, "weight_percent": 22}]}, "next_valleys": [{"band": "conduction", "at": "L", "from_the_edge_when_undoped_eV": 0.41, "change_eV": -0.004}], "conduction_band_at_the_level_that_one_electron_for_each_dopant_would_reach": {"slope_over_the_undoped_band's": 0.97, "at_each_pair_of_k_points": [0.97, 0.97, 0.97, 0.97], "with_only_the_seven_nearest_put_down_to_the_array": 0.97, "with_the_array's_own_slowing": 0.96, "weight_kept_percent": 96, "on_the_dopant_percent": 1.5, "mostly_in_its_shell": "d", "on_the_replaced_atom_when_undoped_percent": 0.9}, "scattering_potential_for_electrons_eV_ang3": 51.0, "impurity_bands_in_the_gap": [{"spin": "majority", "mean_eV": 0.45, "range_eV": [0.27, 0.64], "filled_percent": 33, "on_the_dopant_percent": 51, "on_its_neighbours_percent": 18, "can_hold_electrons": 3}], "dopant's_own_levels": [{"shell": "d", "lies": "in the valence band", "spin": "majority", "mean_eV": -1.0, "range_eV": [-1.1, -0.88], "filled_percent": 100, "on_the_dopant_percent": 37}, {"shell": "d", "lies": "in the gap", "spin": "majority", "mean_eV": 0.39, "range_eV": [0.27, 0.64], "filled_percent": 53, "on_the_dopant_percent": 53}, {"shell": "d", "lies": "in the gap", "spin": "majority", "mean_eV": 0.56, "range_eV": [0.53, 0.64], "filled_percent": 0, "on_the_dopant_percent": 47}, {"shell": "d", "lies": "in the conduction band", "spin": "minority", "mean_eV": 2.1, "range_eV": [1.78, 2.28], "filled_percent": 0, "on_the_dopant_percent": 37}], "energies_looked_at_eV": [-1.2, 3.1]}, "TASK, a meta-GGA made for band gaps": {"k_mesh": "3×3×3, through Γ", "spin": "It was started with a moment, and the array's moments are all parallel. An edge's level is the two spins' mean.", "outcome": "It gives no free carriers to the host's bands. The Fermi level lies in a partly filled band of the dopant's own making.", "moment_bohr_magnetons": {"cell": 3.0, "in_the_dopant's_sphere": 3.25, "in_its_neighbours'": -0.46}, "conduction_edge": {"shift_eV": 0.031, "weight_kept_percent": 96, "on_the_dopant_percent": 0.0, "minority_spin_over_majority_eV": 0.003}, "valence_edge": {"note": "It isn't well defined, since the dopant spreads its weight over levels that lie well apart.", "split_in_the_majority_spin_between": [{"shift_eV": -0.131, "weight_percent": 73}, {"shift_eV": 0.64, "weight_percent": 24}]}, "next_valleys": [{"band": "conduction", "at": "L", "from_the_edge_when_undoped_eV": 0.338, "change_eV": -0.003}], "conduction_band_at_the_level_that_one_electron_for_each_dopant_would_reach": {"slope_over_the_undoped_band's": 0.99, "at_each_pair_of_k_points": [0.99, 0.99, 0.99, 0.99], "with_only_the_seven_nearest_put_down_to_the_array": 0.99, "with_the_array's_own_slowing": 0.98, "weight_kept_percent": 97, "on_the_dopant_percent": 0.5, "on_the_replaced_atom_when_undoped_percent": 1.0}, "scattering_potential_for_electrons_eV_ang3": 52.0, "impurity_bands_in_the_gap": [{"spin": "majority", "mean_eV": 0.45, "range_eV": [0.27, 0.64], "filled_percent": 33, "on_the_dopant_percent": 49, "on_its_neighbours_percent": 20, "can_hold_electrons": 3}], "dopant's_own_levels": [{"shell": "d", "lies": "in the valence band", "spin": "majority", "mean_eV": -1.01, "range_eV": [-1.14, -0.89], "filled_percent": 100, "on_the_dopant_percent": 36}, {"shell": "d", "lies": "in the gap", "spin": "majority", "mean_eV": 0.39, "range_eV": [0.27, 0.64], "filled_percent": 53, "on_the_dopant_percent": 51}, {"shell": "d", "lies": "in the gap", "spin": "majority", "mean_eV": 0.56, "range_eV": [0.53, 0.64], "filled_percent": 0, "on_the_dopant_percent": 46}], "energies_looked_at_eV": [-1.2, 3.6]}, "LAK, a meta-GGA made for gaps and bonding": {"k_mesh": "3×3×3, through Γ", "spin": "It was started with a moment, and the array's moments are all parallel. An edge's level is the two spins' mean.", "outcome": "It gives no free carriers to the host's bands. The Fermi level lies in a partly filled band of the dopant's own making.", "moment_bohr_magnetons": {"cell": 3.0, "in_the_dopant's_sphere": 3.02, "in_its_neighbours'": -0.36}, "conduction_edge": {"shift_eV": 0.029, "weight_kept_percent": 96, "on_the_dopant_percent": 0.0, "minority_spin_over_majority_eV": 0.0}, "valence_edge": {"note": "It isn't well defined, since the dopant spreads its weight over levels that lie well apart.", "split_in_the_majority_spin_between": [{"shift_eV": -0.106, "weight_percent": 79}, {"shift_eV": 0.737, "weight_percent": 19}]}, "next_valleys": [{"band": "conduction", "at": "L", "from_the_edge_when_undoped_eV": 0.271, "change_eV": -0.002}], "conduction_band_at_the_level_that_one_electron_for_each_dopant_would_reach": {"slope_over_the_undoped_band's": 0.96, "at_each_pair_of_k_points": [0.96, 0.96, 0.96, 0.96], "with_only_the_seven_nearest_put_down_to_the_array": 0.96, "with_the_array's_own_slowing": 0.93, "weight_kept_percent": 96, "on_the_dopant_percent": 2.7, "mostly_in_its_shell": "d", "on_the_replaced_atom_when_undoped_percent": 0.9}, "scattering_potential_for_electrons_eV_ang3": 48.0, "impurity_bands_in_the_gap": [{"spin": "majority", "mean_eV": 0.56, "range_eV": [0.41, 0.74], "filled_percent": 33, "on_the_dopant_percent": 54, "on_its_neighbours_percent": 18, "can_hold_electrons": 3}], "dopant's_own_levels": [{"shell": "d", "lies": "in the valence band", "spin": "majority", "mean_eV": -1.02, "range_eV": [-1.12, -0.91], "filled_percent": 100, "on_the_dopant_percent": 30}, {"shell": "d", "lies": "in the gap", "spin": "majority", "mean_eV": 0.51, "range_eV": [0.41, 0.74], "filled_percent": 52, "on_the_dopant_percent": 55}, {"shell": "d", "lies": "in the gap", "spin": "majority", "mean_eV": 0.66, "range_eV": [0.64, 0.74], "filled_percent": 0, "on_the_dopant_percent": 51}, {"shell": "d", "lies": "in the conduction band", "spin": "minority", "mean_eV": 2.29, "range_eV": [2.02, 2.49], "filled_percent": 0, "on_the_dopant_percent": 39}], "energies_looked_at_eV": [-1.2, 3.4]}, "no_result": {"HSE06": "It wasn't run in this cell."}, "agreement": "The methods agree on the number of free carriers."}, "run_times": ["PBEsol relaxation of a doped cell in VASP, 7 runs (64 atoms): 374 to 746 s each on 16 vCPUs (AMD EPYC, Intel Xeon).", "r²SCAN relaxation of a doped cell in VASP, 6 runs (32 to 128 atoms): 359 to 10,816 s each on 32 vCPUs (AMD EPYC).", "PBEsol relaxation of a doped cell in VASP, 7 runs (32 atoms): 172 to 417 s each on 8 vCPUs (AMD EPYC, Intel Xeon).", "r²SCAN relaxation of a doped cell in VASP, 2 runs (32 atoms): 751 to 1,660 s each on 16 vCPUs (AMD EPYC, Intel Xeon).", "r²SCAN bands of the doped cell in VASP (128 atoms): 4,754 s on 32 vCPUs (AMD EPYC).", "r²SCAN bands of the undoped cell in VASP (128 atoms): 3,334 s on 32 vCPUs (Intel Xeon).", "TASK bands of the doped cell in VASP (128 atoms): 7,362 s on 32 vCPUs (Intel Xeon).", "TASK bands of the undoped cell in VASP (128 atoms): 2,604 s on 32 vCPUs (AMD EPYC).", "LAK bands of the doped cell in VASP (128 atoms): 7,106 s on 32 vCPUs (AMD EPYC).", "LAK bands of the undoped cell in VASP (128 atoms): 3,151 s on 32 vCPUs (AMD EPYC).", "r²SCAN stress of the doped cell in VASP (128 atoms): 13,459 s on 32 vCPUs (AMD EPYC).", "r²SCAN stress of the undoped cell in VASP (128 atoms): 3,345 s on 32 vCPUs (AMD EPYC)."]}